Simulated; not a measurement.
{"material": "amorphous Ge₄₄S₃₁Te₁₈Se₇", "family": "infrared chalcogenide glasses", "design": {"base": "Ge", "second": "Te", "second_percent": 18, "third": "Se", "third_percent": 7, "fourth": "S", "fourth_percent": 31}, "nominal_atomic_percent": {"Ge": 44.0, "S": 31.0, "Se": 7.0, "Te": 18.0}, "method": "One cell of this glass, which learned potentials quenched from the melt and DFT then relaxed. One cell's values scatter about the glass's. The melts were cooled under a load, which was chosen to bring six trial glasses near their measured densities. So fast a quench leaves more disorder than a real glass has, and the composition may really crystallise or unmix. VASP then calculated the cells in r²SCAN+rVV10 at one k-point, without spin. A cell counts as relaxed if no force is over 0.15 eV/Å. A learned potential proposes how the ions follow a strain or a field, and directions in which it slides are pinned. That can leave one cell's modulus a fifth too high. The moduli are Voigt's averages, an upper bound. Neighbours are counted within 0.4 Å of the sum of their covalent radii but not across four-membered rings, and their means are over the atoms. The mean bond length averages each kind of bond's median. The formation energy is from the elements' crystals and molecules, whose runs had their own cutoff and k-meshes, with no correction. The electrons' responses are plain r²SCAN's. The spectrum is of independent electrons on a finer mesh, with the empty bands raised by HSE06's shift. Tauc's line is fitted where α is 100,000 to 400,000 per cm. The index is at 1550 nm, from that spectrum alone. The index leaves out the defects' absorption, below the Tauc gap or under 0.25 eV in r²SCAN. A nearly gapless cell's index can be a fifth from the others'.", "check_against_measurements": {"summary": "Against measurements on chalcogenide films and glasses, this method's mean error, and its root-mean-square error in a change, were: density 3% low and 4% (32 cases, and 1 with no value); Young's modulus 14% low and 20% (32 cases); index 7% high and 11% (18 cases); dielectric constant κ 4% high and 24% (8 cases, and 2 with no value); Tauc gap 22% low and 29% (27 cases). Over amorphous materials of all sorts, they were 1% high and 2% for 50 bond lengths, and 1% high and 13% for 53 coordination numbers. Between like materials the Tauc gap did no better than predicting no change. There were too few cases to judge dielectric constant κ. No formation energy or thermal conductivity was compared.", "properties": {"density": {"bar": "met", "least_change_taken_as_resolved": "10%"}, "Young's modulus": {"bar": "missed, with an error in a change of 20%, against a bar of 13% and 44% for predicting no change", "least_change_taken_as_resolved": "22%"}, "refractive index": {"bar": "missed, with an error in a change of 11%, against a bar of 3.5% and 22% for predicting no change", "least_change_taken_as_resolved": "13%"}, "mean bond length": {"bar": "missed, with an error in a change of 2.7% among films, against a bar of 2% and 22% for predicting no change", "least_change_taken_as_resolved": "4%"}, "mean coordination number": {"bar": "missed, with an error in a change of 13% (15% among films), against a bar of 10% and 69% for predicting no change", "least_change_taken_as_resolved": "17%"}}, "failed": {"Tauc gap, between like materials": "an error in a change of 29%, against a bar of 9% and 24% for predicting no change"}}, "atoms_in_the_cell": {"Ge": 44, "S": 31, "Se": 7, "Te": 18}, "density_g_per_cm3": 4.25, "youngs_modulus_gpa": 26.298, "mean_coordination": 2.84, "mean_bond_length_angstrom": 2.458, "formation_energy_ev_per_atom": -0.114, "static_dielectric_constant": 18.091, "refractive_index": 3.327, "tauc_gap_ev": 0.693, "bulk_modulus_gpa": 19.798, "shear_modulus_gpa": 10.284, "electronic_dielectric_constant": 9.889, "hse06_gap_between_levels_at_gamma_ev": 0.999, "failures": [], "structure_from_the_learned_potential": {"cubic_cell_side_angstrom": 13.982, "positions_angstrom": {"Ge": [[11.728, 10.502, 4.514], [5.138, 11.701, 12.413], [3.303, 1.741, 13.266], [12.2, 1.321, 0.015], [0.065, 13.207, 3.333], [13.903, 5.373, 3.237], [1.59, 9.534, 11.587], [10.799, 13.702, 11.921], [12.036, 10.994, 0.652], [3.796, 9.18, 13.555], [10.315, 10.466, 11.803], [3.315, 13.595, 3.258], [1.748, 2.167, 1.175], [3.204, 6.379, 5.813], [13.807, 2.656, 12.517], [6.578, 8.798, 3.862], [2.355, 7.774, 2.449], [7.673, 12.055, 10.111], [4.617, 2.717, 4.797], [8.996, 9.64, 0.147], [4.867, 2.951, 8.558], [10.513, 6.086, 4.56], [11.617, 2.866, 2.006], [12.853, 7.165, 10.712], [10.799, 3.475, 5.155], [0.892, 5.046, 8.593], [8.696, 5.3, 0.997], [7.323, 10.245, 7.343], [1.647, 9.574, 5.176], [4.146, 4.999, 9.808], [11.383, 13.205, 7.154], [5.413, 2.823, 12.149], [9.384, 11.546, 6.636], [2.863, 10.548, 8.619], [9.702, 10.727, 3.231], [12.642, 2.8, 10.263], [9.777, 6.406, 11.249], [7.2, 4.957, 3.132], [13.505, 8.77, 4.158], [5.57, 6.262, 6.772], [7.885, 2.434, 12.764], [10.18, 2.906, 9.628], [6.062, 1.346, 1.543], [4.962, 13.013, 7.943]], "S": [[7.151, 13.438, 8.399], [2.486, 1.807, 3.289], [7.959, 0.91, 0.47], [13.56, 6.856, 8.614], [11.243, 8.92, 0.523], [3.183, 9.536, 3.496], [13.674, 3.2, 8.295], [2.244, 4.596, 6.827], [0.124, 0.475, 1.034], [3.665, 12.57, 9.64], [11.776, 5.525, 11.82], [5.569, 1.671, 10.223], [10.856, 9.767, 6.44], [0.78, 10.519, 9.85], [9.939, 12.041, 10.024], [9.03, 1.411, 10.973], [4.973, 6.852, 8.861], [5.136, 5.003, 11.811], [2.027, 5.116, 10.488], [7.263, 12.648, 12.175], [2.438, 5.849, 3.683], [5.818, 6.792, 3.02], [3.328, 7.223, 0.549], [0.129, 7.972, 2.105], [2.196, 8.104, 6.776], [9.518, 3.806, 13.434], [8.344, 11.797, 4.591], [3.691, 8.734, 11.349], [5.712, 10.084, 0.113], [12.007, 12.786, 4.739], [13.714, 11.226, 2.151]], "Se": [[0.217, 7.819, 12.479], [8.778, 8.593, 2.701], [12.552, 11.429, 12.341], [2.012, 10.746, 13.613], [12.921, 6.677, 5.291], [1.664, 1.233, 11.65], [6.913, 9.863, 9.682]], "Te": [[8.084, 7.16, 13.119], [1.527, 11.802, 6.402], [9.949, 1.762, 7.145], [6.629, 3.791, 6.706], [10.731, 8.544, 9.932], [5.978, 0.484, 4.013], [3.572, 1.217, 7.026], [5.116, 11.091, 6.208], [4.305, 13.585, 0.486], [9.995, 12.43, 1.299], [7.688, 7.789, 6.307], [9.477, 2.117, 3.336], [5.321, 3.83, 1.487], [13.193, 2.688, 4.233], [0.839, 4.445, 0.334], [8.569, 4.966, 9.472], [12.724, 0.225, 10.103], [11.257, 5.598, 1.933]]}}, "structure_relaxed_by_dft": {"cubic_cell_side_angstrom": 14.011, "positions_angstrom": {"Ge": [[12.237, 10.932, 4.471], [4.985, 11.854, 12.547], [3.09, 1.886, 13.442], [12.236, 1.212, 0.255], [0.5, 13.092, 2.777], [13.8, 5.501, 3.152], [1.709, 9.316, 11.314], [10.736, 13.609, 11.875], [12.088, 11.062, 0.483], [3.832, 9.043, 13.442], [10.194, 10.359, 11.864], [3.008, 12.991, 3.578], [1.989, 2.826, 1.564], [3.105, 6.151, 5.856], [13.701, 2.544, 12.607], [6.951, 8.797, 4.277], [2.414, 7.648, 2.391], [7.572, 12.056, 10.245], [4.294, 2.214, 4.81], [9.027, 9.694, 0.374], [4.827, 2.865, 8.616], [10.38, 6.499, 4.244], [11.464, 2.947, 2.092], [12.744, 7.103, 10.627], [10.585, 3.823, 5.292], [0.691, 4.92, 8.558], [8.616, 5.26, 1.053], [7.874, 10.315, 7.361], [1.792, 9.441, 5.099], [3.988, 4.908, 9.741], [11.505, 13.994, 7.25], [5.195, 2.782, 12.215], [9.902, 11.912, 6.919], [3.165, 10.293, 8.43], [10.07, 11.08, 3.423], [12.431, 2.736, 10.346], [9.638, 6.367, 11.354], [7.159, 5.063, 3.272], [13.673, 8.954, 3.958], [5.609, 6.38, 6.572], [7.651, 2.363, 12.9], [9.938, 2.946, 9.818], [5.896, 1.284, 1.764], [5.146, 12.879, 7.944]], "S": [[7.251, 13.477, 8.533], [2.356, 1.124, 3.991], [7.78, 0.878, 0.613], [13.352, 6.724, 8.525], [11.305, 8.98, 0.491], [3.377, 9.313, 3.491], [13.413, 3.117, 8.35], [1.907, 4.401, 6.771], [0.243, 0.901, 1.349], [3.915, 12.244, 9.645], [11.685, 5.508, 11.829], [5.453, 1.587, 10.316], [11.694, 10.473, 6.592], [1.003, 10.251, 9.5], [9.849, 12.024, 10.192], [8.857, 1.379, 11.131], [4.638, 6.733, 8.667], [4.989, 4.969, 11.766], [1.851, 5.002, 10.443], [7.188, 12.696, 12.295], [2.257, 5.747, 3.619], [6.062, 7.081, 3.036], [3.39, 7.096, 0.489], [0.235, 8.078, 1.94], [1.95, 7.923, 6.702], [9.315, 3.788, 13.442], [8.991, 12.379, 4.846], [3.782, 8.404, 11.278], [5.654, 10.083, 0.047], [12.849, 13.112, 4.339], [13.98, 11.213, 1.611]], "Se": [[0.131, 7.852, 12.31], [9.133, 8.875, 2.977], [12.447, 11.416, 12.156], [2.06, 10.609, 13.292], [12.759, 6.948, 5.056], [1.539, 1.208, 11.748], [7.1, 9.824, 9.629]], "Te": [[8.039, 7.263, 13.299], [1.856, 11.714, 6.282], [9.669, 1.976, 7.332], [6.519, 3.821, 6.861], [10.59, 8.475, 9.946], [6.078, 0.277, 4.127], [3.615, 0.975, 7.197], [5.62, 11.056, 6.09], [4.086, 13.696, 0.587], [10.169, 12.599, 1.286], [8.381, 7.889, 6.481], [9.323, 2.339, 3.471], [5.223, 3.811, 1.664], [13.005, 2.984, 4.307], [0.658, 4.542, 13.969], [8.366, 5.013, 9.533], [12.502, 0.134, 9.832], [11.234, 5.663, 1.621]]}}, "run_times": ["melt and quench on a learned NEP in LAMMPS, and an anneal on PET-MAD-S 1.6, 6 runs (100 atoms): 1,079 to 1,252 s each on 4 vCPUs (AMD EPYC).", "r²SCAN+rVV10 relaxation in VASP, 6 runs (100 atoms): 401 to 1,375 s each on 16 vCPUs (AMD EPYC, Intel Xeon).", "r²SCAN response to a field in VASP, 3 runs (100 atoms): 1,821 to 2,339 s each on 16 vCPUs (AMD EPYC).", "r²SCAN+rVV10 force constants in VASP, 3 runs (100 atoms): 517 to 652 s each on 16 vCPUs (AMD EPYC).", "r²SCAN+rVV10 elastic constants in VASP, 6 runs (100 atoms): 611 to 1,864 s each on 16 vCPUs (AMD EPYC, Intel Xeon).", "HSE06 levels in VASP, 4 runs (100 atoms): 171 to 249 s each on 16 vCPUs (AMD EPYC, Intel Xeon).", "r²SCAN optical spectrum in VASP, 4 runs (100 atoms): 502 to 866 s each on 16 vCPUs (AMD EPYC).", "r²SCAN response to a field in VASP, with no result: 100 s on 16 vCPUs (AMD EPYC)."]}